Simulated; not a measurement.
{"material": "V₂C on O-terminated diamond(111)", "family": "contacts to diamond", "design": {"semiconductor": "diamond", "face": "(111)", "contact": "V2C", "termination": "O"}, "name": "V₂C on O-terminated diamond(111)", "semiconductor": "diamond", "semiconductor_face": "(111)", "contact": "V2C", "contact_structure": "relaxed from COD 1533881", "contact_space_group": "Pbcn", "spin": "none, so any magnetic order is left out", "terminating_element": "O", "segregated_element": null, "method": "Periodic cells of alternating semiconductor and contact, each with two interfaces and its own orientation of the contact, which takes the strain. The learned potential PET-MAD chose each cell's endings and arrangement. Our DFT code then relaxed all but the semiconductor's middle in r²SCAN (PAW, 480 eV). A barrier joins r²SCAN's Fermi level to the bulk's HSE06 band edges through the electrostatic potential in that middle, with spin–orbit coupling in the valence edge. It and the interface energy are means of the cell's two interfaces. The interface energy is against the bulk semiconductor and the strained contact, whose strain energy is the learned potential's, at the chemical potentials given, which are in the middle of any range that is left free, and against the pure element for any added atoms. That with no reservoir has each cell at the potentials that favour it least, of those that the two crystals allow. A relaxation has settled once its forces are under 0.12 eV/Å and the next step promises under 0.03 eV, or once they are under 0.35 eV/Å and two steps have gained under 0.03 eV.", "check_against_measurements": {"summary": "This method failed its comparison with measurements on such contacts. Against published hole barriers of 38 contacts on bare or terminated diamond, it was 0.62 eV off (root mean square), and 0.31 eV too high on average. The difference between two contacts or terminations was 0.66 eV off, which ties with the 0.67 eV of predicting none. Compounds and interface energies are unchecked. That comparison came before terminated faces were made to keep their order, and a rerun of most of those cases was no better. The calculated gap is 5.30 eV, against a measured 5.47 (as quoted by Baumann and Nemanich, Journal of Applied Physics 83, 2072, 1998). So these values are this method's, and aren't known to be a real contact's.", "properties": {}}, "notes": ["the interface energy includes the added atoms' binding, against their own gas or crystal, so it can be negative", "every interface is clean and at 0 K; the search lets the outer 3 to 4 Å of each crystal mix, which for a reactive metal can take up most or all of the contact, as that may be only 11 Å thick", "the search is short and can miss the lowest arrangement, and the barriers have no image lowering or band bending", "the k-mesh is shifted to leave out the zone's centre, so states at a band's very edge aren't sampled; a negative barrier means that the Fermi level lies in the band, and its size is rough", "VASP supplied the band edges' small steps from the k-mesh to the true extrema, and the spin–orbit shift", "each face has one terminating atom for each of its outer atoms, and the search favoured arrangements that keep that layer on it under the contact"], "electron_barrier_eV": 3.54, "hole_barrier_eV": 1.76, "hse06_band_gap_eV": 5.3, "interface_energy_J_per_m2": -3.25, "interface_energy_with_no_reservoir_J_per_m2": -3.25, "values_are": "means over the cells", "cells_without_a_result": 0, "barrier_standard_error_eV": 0.37, "barrier_standard_error_is": "from the 0.52 eV by which such a contact's cells usually scatter", "chemical_potentials_against_the_elements_eV": {"C": 0.0, "V": -0.9}, "cells": [{"contact_face": "(011)", "contact_strains_percent": [-0.8, -3.3], "area_angstrom2": 32.9, "formula": "C118O12V24", "electron_barrier_eV": 3.37, "hole_barrier_eV": 1.93, "interface_energy_J_per_m2": -3.38, "k_mesh": [6, 4, 1], "largest_force_eV_per_angstrom": 0.292, "relaxation_settled": true, "thickest_mixed_layer_angstrom": 0.0, "contact_atoms": 34, "contact_atoms_over_3.6_angstrom_from_the_semiconductors": 26, "structure_from_the_learned_potential": {"lattice_angstrom": [[0.0, 4.361, 0.0], [-7.553, 0.0, 0.0], [-0.754, -0.059, 32.015]], "species": ["C", "C", "V", "V", "C", "V", "V", "V", "V", "V", "O", "O", "O", "O", "O", "O", "C", "C", "C", "C", "C", "C", "C", "C", "C", "C", "C", "C", "C", "C", "C", "C", "C", "C", "C", "C", "C", "C", "C", "C", "C", "C", "C", "C", "C", "C", "C", "C", "C", "C", "C", "C", "C", "C", "C", "C", "C", "C", "C", "C", "C", "C", "C", "C", "C", "C", "C", "C", "C", "C", "C", "C", "C", "C", "C", "C", "C", "C", "C", "C", "C", "C", "C", "C", "C", "C", "C", "C", "C", "C", "C", "C", "C", "C", "C", "C", "C", "C", "C", "C", "C", "C", "C", "C", "C", "C", "C", "C", "C", "C", "C", "C", "C", "C", "C", "C", "C", "C", "C", "C", "C", "C", "C", "C", "O", "O", "O", "O", "O", "O", "V", "V", "V", "V", "C", "V", "C", "V", "V", "C", "V", "V", "C", "V", "V", "C", "V", "V", "C", "V", "V", "C", "V", "V"], "cartesian_positions_angstrom": [[-3.592, 1.44, -13.394], [-3.56, 3.009, -13.386], [-5.058, 0.025, -13.267], [-6.557, 2.175, -12.822], [-0.7, 1.097, -12.602], [-2.46, 0.037, -12.321], [-3.768, 2.198, -11.381], [-7.507, 4.292, -11.205], [-1.218, 2.225, -11.089], [-5.092, 4.331, -10.974], [-2.53, 2.908, -9.908], [-3.778, 0.751, -9.907], [-1.237, 0.733, -9.882], [-5.018, 2.87, -9.88], [-7.543, 2.904, -9.843], [-6.317, 0.726, -9.841], [-2.522, 2.901, -8.499], [-3.774, 0.732, -8.492], [-1.253, 0.722, -8.487], [-5.027, 2.9, -8.476], [-7.548, 2.911, -8.455], [-6.302, 0.722, -8.451], [-3.771, 3.631, -7.974], [-1.262, 3.632, -7.966], [-2.515, 1.448, -7.976], [-5.033, 1.452, -7.964], [-6.288, 3.63, -7.947], [-0.004, 1.451, -7.948], [-3.775, 3.635, -6.424], [-1.257, 3.626, -6.42], [-2.52, 1.446, -6.425], [-6.289, 3.634, -6.408], [-5.035, 1.453, -6.421], [-7.55, 1.454, -6.415], [-3.775, 2.178, -5.914], [-2.514, 4.353, -5.911], [-5.03, 4.362, -5.904], [-0.0, 4.36, -5.905], [-1.261, 2.172, -5.91], [-6.292, 2.181, -5.901], [-3.775, 2.183, -4.37], [-7.552, 4.36, -4.364], [-2.519, 4.359, -4.366], [-1.261, 2.175, -4.368], [-5.034, 4.363, -4.362], [-6.29, 2.183, -4.362], [-3.774, 0.729, -3.856], [-5.03, 2.91, -3.853], [-1.26, 0.722, -3.853], [-2.516, 2.905, -3.856], [-6.294, 0.728, -3.853], [-7.555, 2.905, -3.856], [-3.777, 0.727, -2.313], [-5.036, 2.907, -2.313], [-1.259, 0.727, -2.313], [-2.518, 2.907, -2.313], [-6.294, 0.727, -2.313], [-7.553, 2.907, -2.313], [-2.518, 1.454, -1.799], [-3.777, 3.634, -1.799], [0.0, 1.454, -1.799], [-1.259, 3.634, -1.799], [-5.036, 1.454, -1.799], [-6.294, 3.634, -1.799], [-2.518, 1.454, -0.257], [-3.777, 3.634, -0.257], [0.0, 1.454, -0.257], [-1.259, 3.634, -0.257], [-5.036, 1.454, -0.257], [-6.294, 3.634, -0.257], [-1.259, 2.18, 0.257], [-2.518, 4.361, 0.257], [-6.294, 2.18, 0.257], [0.0, 4.361, 0.257], [-3.777, 2.18, 0.257], [-5.036, 4.361, 0.257], [-1.259, 2.18, 1.799], [-2.518, 4.361, 1.799], [-6.294, 2.18, 1.799], [0.0, 4.361, 1.799], [-3.777, 2.18, 1.799], [-5.036, 4.361, 1.799], [0.0, 2.907, 2.313], [-1.259, 0.727, 2.313], [-5.036, 2.907, 2.313], [-6.294, 0.727, 2.313], [-2.518, 2.907, 2.313], [-3.777, 0.727, 2.313], [-0.002, 2.909, 3.854], [-1.26, 0.726, 3.854], [-5.039, 2.902, 3.854], [-6.295, 0.724, 3.856], [-2.522, 2.905, 3.853], [-3.782, 0.722, 3.856], [-1.263, 3.635, 4.363], [-6.294, 3.632, 4.369], [-0.002, 1.456, 4.363], [-5.037, 1.449, 4.372], [-2.523, 1.451, 4.36], [-3.781, 3.628, 4.368], [-7.559, 1.456, 5.901], [-1.266, 3.634, 5.903], [-2.524, 1.449, 5.903], [-3.782, 3.624, 5.91], [-5.04, 1.446, 5.918], [-6.297, 3.637, 5.912], [-2.529, 4.359, 6.414], [-1.267, 2.181, 6.409], [-7.56, 0.003, 6.416], [-6.296, 2.181, 6.414], [-5.031, -0.01, 6.43], [-3.782, 2.17, 6.43], [-1.269, 2.179, 7.941], [-2.529, -0.003, 7.951], [-7.562, -0.007, 7.954], [-6.296, 2.167, 7.952], [-5.042, -0.009, 7.981], [-3.789, 2.172, 7.989], [-1.281, 0.726, 8.449], [-7.549, 2.894, 8.441], [-2.529, 2.918, 8.473], [-6.298, 0.716, 8.479], [-5.055, 2.893, 8.501], [-3.777, 0.714, 8.515], [-1.286, 0.754, 9.83], [-7.516, 2.909, 9.841], [-2.544, 2.948, 9.876], [-6.29, 0.695, 9.873], [-5.07, 2.886, 9.911], [-3.739, 0.697, 9.945], [-1.227, 2.272, 10.941], [-5.017, 4.357, 11.122], [-6.333, 2.021, 11.268], [-2.307, 0.028, 11.432], [-0.464, 0.949, 12.022], [-3.713, 2.083, 12.412], [-5.382, 3.16, 12.648], [-7.051, 4.195, 13.129], [-0.955, 2.184, 13.489], [-2.622, 3.286, 13.562], [-4.233, 4.348, 13.828], [-5.84, 2.1, 14.32], [-7.478, 0.99, 14.701], [-1.647, 4.347, 14.964], [-3.133, 2.115, 15.235], [-4.725, 0.968, 15.559], [-6.354, 4.246, 15.863], [-0.474, 2.071, 16.311], [-2.093, 3.239, 16.548], [-3.721, 4.323, 16.996], [-5.305, 2.166, 17.05], [-6.938, 3.181, 17.528], [-0.965, 4.337, 17.803], [-2.541, 2.147, 18.18]]}, "structure_relaxed_in_r2scan": {"lattice_angstrom": [[0.0, 4.361, 0.0], [-7.553, 0.0, 0.0], [-0.664, -0.077, 31.953]], "species": ["C", "C", "V", "V", "C", "V", "V", "V", "V", "V", "O", "O", "O", "O", "O", "O", "C", "C", "C", "C", "C", "C", "C", "C", "C", "C", "C", "C", "C", "C", "C", "C", "C", "C", "C", "C", "C", "C", "C", "C", "C", "C", "C", "C", "C", "C", "C", "C", "C", "C", "C", "C", "C", "C", "C", "C", "C", "C", "C", "C", "C", "C", "C", "C", "C", "C", "C", "C", "C", "C", "C", "C", "C", "C", "C", "C", "C", "C", "C", "C", "C", "C", "C", "C", "C", "C", "C", "C", "C", "C", "C", "C", "C", "C", "C", "C", "C", "C", "C", "C", "C", "C", "C", "C", "C", "C", "C", "C", "C", "C", "C", "C", "C", "C", "C", "C", "C", "C", "C", "C", "C", "C", "C", "C", "O", "O", "O", "O", "O", "O", "V", "V", "V", "V", "C", "V", "C", "V", "V", "C", "V", "V", "C", "V", "V", "C", "V", "V", "C", "V", "V", "C", "V", "V"], "cartesian_positions_angstrom": [[-3.71, 1.461, -13.34], [-3.676, 3.047, -13.324], [-5.209, 0.066, -13.328], [-6.637, 2.152, -12.847], [-0.763, 1.095, -12.587], [-2.51, 0.036, -12.293], [-3.823, 2.22, -11.322], [-7.483, 4.291, -11.209], [-1.226, 2.229, -11.093], [-5.076, 4.356, -11.025], [-2.549, 2.931, -9.909], [-3.76, 0.751, -9.891], [-1.251, 0.736, -9.888], [-5.047, 2.874, -9.871], [-7.537, 2.905, -9.845], [-6.317, 0.727, -9.843], [-2.529, 2.91, -8.504], [-3.78, 0.741, -8.498], [-1.254, 0.735, -8.495], [-5.031, 2.909, -8.479], [-7.56, 2.922, -8.462], [-6.302, 0.728, -8.462], [-3.777, 3.646, -7.976], [-1.272, 3.646, -7.973], [-2.521, 1.457, -7.981], [-5.036, 1.458, -7.962], [-6.294, 3.64, -7.952], [-0.005, 1.461, -7.956], [-3.779, 3.64, -6.429], [-1.267, 3.638, -6.426], [-2.519, 1.457, -6.431], [-6.295, 3.632, -6.416], [-5.034, 1.453, -6.421], [-7.56, 1.455, -6.418], [-3.777, 2.186, -5.916], [-2.522, 4.366, -5.914], [-5.037, 4.361, -5.904], [-0.004, 4.36, -5.907], [-1.265, 2.185, -5.91], [-6.296, 2.179, -5.908], [-3.779, 2.181, -4.373], [-7.554, 4.365, -4.366], [-2.521, 4.368, -4.37], [-1.266, 2.181, -4.368], [-5.038, 4.363, -4.364], [-6.298, 2.178, -4.369], [-3.78, 0.729, -3.855], [-5.039, 2.908, -3.855], [-1.261, 0.728, -3.854], [-2.523, 2.914, -3.856], [-6.296, 0.728, -3.851], [-7.558, 2.91, -3.856], [-3.777, 0.727, -2.313], [-5.036, 2.907, -2.313], [-1.259, 0.727, -2.313], [-2.518, 2.907, -2.313], [-6.294, 0.727, -2.313], [-7.553, 2.907, -2.313], [-2.518, 1.454, -1.799], [-3.777, 3.634, -1.799], [0.0, 1.454, -1.799], [-1.259, 3.634, -1.799], [-5.036, 1.454, -1.799], [-6.294, 3.634, -1.799], [-2.518, 1.454, -0.257], [-3.777, 3.634, -0.257], [0.0, 1.454, -0.257], [-1.259, 3.634, -0.257], [-5.036, 1.454, -0.257], [-6.294, 3.634, -0.257], [-1.259, 2.18, 0.257], [-2.518, 4.361, 0.257], [-6.294, 2.18, 0.257], [0.0, 4.361, 0.257], [-3.777, 2.18, 0.257], [-5.036, 4.361, 0.257], [-1.259, 2.18, 1.799], [-2.518, 4.361, 1.799], [-6.294, 2.18, 1.799], [0.0, 4.361, 1.799], [-3.777, 2.18, 1.799], [-5.036, 4.361, 1.799], [0.0, 2.907, 2.313], [-1.259, 0.727, 2.313], [-5.036, 2.907, 2.313], [-6.294, 0.727, 2.313], [-2.518, 2.907, 2.313], [-3.777, 0.727, 2.313], [0.001, 2.902, 3.854], [-1.26, 0.722, 3.853], [-5.032, 2.902, 3.855], [-6.292, 0.72, 3.855], [-2.521, 2.904, 3.855], [-3.778, 0.725, 3.854], [-1.26, 3.63, 4.363], [-6.291, 3.627, 4.367], [0.001, 1.447, 4.363], [-5.035, 1.449, 4.371], [-2.52, 1.45, 4.366], [-3.778, 3.632, 4.368], [-7.553, 1.448, 5.903], [-1.264, 3.629, 5.902], [-2.524, 1.453, 5.907], [-3.781, 3.631, 5.911], [-5.033, 1.447, 5.915], [-6.29, 3.627, 5.909], [-2.525, 4.361, 6.415], [-1.262, 2.177, 6.414], [-7.554, -0.007, 6.415], [-6.292, 2.172, 6.419], [-5.032, -0.005, 6.435], [-3.78, 2.178, 6.435], [-1.26, 2.187, 7.949], [-2.524, 0.008, 7.951], [-7.551, -0.001, 7.955], [-6.283, 2.172, 7.956], [-5.023, -0.008, 7.986], [-3.775, 2.176, 7.995], [-1.274, 0.732, 8.454], [-7.536, 2.897, 8.451], [-2.518, 2.931, 8.475], [-6.283, 0.72, 8.472], [-5.041, 2.898, 8.513], [-3.764, 0.72, 8.526], [-1.275, 0.743, 9.829], [-7.494, 2.907, 9.84], [-2.532, 2.963, 9.864], [-6.279, 0.686, 9.857], [-5.043, 2.865, 9.916], [-3.728, 0.726, 9.952], [-1.22, 2.273, 10.983], [-5.02, 4.359, 11.117], [-6.378, 1.999, 11.252], [-2.296, 0.029, 11.376], [-0.484, 0.897, 12.02], [-3.72, 2.099, 12.363], [-5.399, 3.146, 12.608], [-7.079, 4.14, 13.123], [-0.972, 2.15, 13.484], [-2.64, 3.267, 13.51], [-4.227, 4.359, 13.758], [-5.852, 2.09, 14.284], [-7.477, 0.961, 14.67], [-1.676, 4.33, 14.904], [-3.163, 2.098, 15.206], [-4.74, 0.942, 15.508], [-6.348, 4.203, 15.8], [-0.497, 2.036, 16.27], [-2.105, 3.212, 16.491], [-3.729, 4.3, 16.95], [-5.286, 2.158, 17.009], [-6.968, 3.157, 17.462], [-0.984, 4.326, 17.735], [-2.566, 2.14, 18.154]]}}, {"contact_face": "(010)", "contact_strains_percent": [0.7, -3.3], "area_angstrom2": 22.0, "formula": "C91O8V24", "electron_barrier_eV": 3.71, "hole_barrier_eV": 1.59, "interface_energy_J_per_m2": -3.12, "k_mesh": [6, 6, 1], "largest_force_eV_per_angstrom": 0.325, "relaxation_settled": true, "thickest_mixed_layer_angstrom": 0.0, "contact_atoms": 35, "contact_atoms_over_3.6_angstrom_from_the_semiconductors": 31, "structure_from_the_learned_potential": {"lattice_angstrom": [[0.0, 4.361, 0.0], [-5.035, 0.0, 0.0], [-0.481, -1.427, 40.473]], "species": ["C", "V", "V", "V", "V", "C", "V", "V", "O", "O", "O", "O", "C", "C", "C", "C", "C", "C", "C", "C", "C", "C", "C", "C", "C", "C", "C", "C", "C", "C", "C", "C", "C", "C", "C", "C", "C", "C", "C", "C", "C", "C", "C", "C", "C", "C", "C", "C", "C", "C", "C", "C", "C", "C", "C", "C", "C", "C", "C", "C", "C", "C", "C", "C", "C", "C", "C", "C", "C", "C", "C", "C", "C", "C", "C", "C", "C", "C", "C", "C", "C", "C", "C", "C", "C", "C", "C", "C", "C", "C", "C", "C", "O", "O", "O", "O", "V", "V", "C", "C", "V", "V", "V", "V", "C", "C", "V", "V", "V", "V", "C", "C", "V", "V", "V", "V", "C", "C", "V", "V", "V", "V", "C"], "cartesian_positions_angstrom": [[-0.555, 1.712, -16.072], [-2.182, 2.855, -15.992], [-3.967, 0.564, -15.979], [-4.728, 2.895, -14.701], [-1.431, 0.55, -14.7], [-3.078, 1.721, -14.588], [-2.356, 2.856, -13.127], [-3.869, 0.631, -13.115], [-3.752, 2.163, -11.933], [-2.522, 4.346, -11.929], [-1.238, 2.177, -11.919], [-0.01, -0.003, -11.912], [-1.244, 2.179, -10.528], [-5.028, 4.354, -10.526], [-3.765, 2.17, -10.522], [-2.514, 4.353, -10.516], [-5.022, 2.9, -10.01], [-1.25, 0.721, -10.014], [-2.508, 2.901, -10.01], [-3.769, 0.718, -10.002], [-1.252, 0.722, -8.472], [-5.028, 2.904, -8.469], [-2.514, 2.905, -8.467], [-3.771, 0.72, -8.463], [-1.251, 3.63, -7.954], [-3.773, 3.63, -7.951], [-2.511, 1.449, -7.954], [0.007, 1.45, -7.96], [-3.775, 3.632, -6.413], [-1.256, 3.632, -6.415], [-5.034, 1.451, -6.42], [-2.516, 1.452, -6.414], [0.001, 4.359, -5.899], [-2.513, -0.004, -5.903], [-3.776, 2.177, -5.899], [-1.255, 2.179, -5.905], [-0.002, 4.359, -4.358], [-2.515, -0.003, -4.363], [-3.778, 2.175, -4.359], [-1.259, 2.183, -4.366], [-3.775, 0.72, -3.85], [0.002, 2.906, -3.849], [-1.258, 0.728, -3.852], [-2.519, 2.905, -3.849], [-3.777, 0.727, -2.313], [0.0, 2.907, -2.313], [-1.259, 0.727, -2.313], [-2.518, 2.907, -2.313], [-2.518, 1.454, -1.799], [-3.777, 3.634, -1.799], [0.0, 1.454, -1.799], [-1.259, 3.634, -1.799], [-2.518, 1.454, -0.257], [-3.777, 3.634, -0.257], [0.0, 1.454, -0.257], [-1.259, 3.634, -0.257], [-1.259, 2.18, 0.257], [-2.518, 4.361, 0.257], [-3.777, 2.18, 0.257], [0.0, 4.361, 0.257], [-1.259, 2.18, 1.799], [-2.518, 4.361, 1.799], [-3.777, 2.18, 1.799], [0.0, 4.361, 1.799], [0.0, 2.907, 2.313], [-1.259, 0.727, 2.313], [-2.518, 2.907, 2.313], [-3.777, 0.727, 2.313], [-0.001, 2.904, 3.853], [-1.258, 0.723, 3.85], [-2.517, 2.918, 3.847], [-3.77, 0.731, 3.845], [-5.032, 1.446, 4.363], [-2.513, 1.465, 4.361], [-1.258, 3.633, 4.369], [-3.778, 3.639, 4.362], [-0.001, 1.459, 5.901], [-2.513, 1.46, 5.904], [-1.258, 3.64, 5.91], [-3.767, 3.636, 5.906], [-1.254, 2.183, 6.416], [-3.779, 2.18, 6.417], [-2.515, 0.014, 6.425], [0.009, 0.003, 6.419], [-1.252, 2.183, 7.949], [-3.777, 2.186, 7.955], [-2.514, 0.014, 7.963], [-5.031, 4.364, 7.969], [-2.514, 2.918, 8.45], [-0.003, 2.907, 8.475], [-1.25, 0.729, 8.479], [-3.77, 0.739, 8.498], [-2.545, 2.905, 9.808], [-0.02, 2.891, 9.883], [-1.246, 0.711, 9.897], [-3.773, 0.751, 9.901], [-1.412, 3.547, 11.065], [-4.924, 1.44, 11.109], [-2.886, 3.016, 12.183], [-0.864, 0.358, 12.619], [-2.607, 1.264, 12.832], [-4.452, 3.448, 13.043], [-1.866, 3.492, 14.078], [-0.151, 1.395, 14.176], [-3.529, 0.272, 14.329], [-1.038, 2.476, 15.673], [-4.434, 3.587, 15.78], [-2.655, 1.339, 15.741], [-1.913, 3.596, 17.085], [-0.156, 1.333, 17.096], [-3.544, 2.454, 17.159], [-1.034, 0.28, 18.596], [-2.669, 1.41, 18.651], [-4.434, 3.512, 18.653], [-1.916, 3.514, 20.003], [-0.152, 1.411, 20.002], [-3.551, 0.281, 20.057], [-1.035, 2.462, 21.501], [-4.436, 3.598, 21.562], [-2.669, 1.329, 21.561], [-1.921, 3.598, 22.898], [-0.149, 1.328, 22.897], [-3.554, 2.464, 22.957]]}, "structure_relaxed_in_r2scan": {"lattice_angstrom": [[0.0, 4.361, 0.0], [-5.035, 0.0, 0.0], [-0.467, -1.449, 40.47]], "species": ["C", "V", "V", "V", "V", "C", "V", "V", "O", "O", "O", "O", "C", "C", "C", "C", "C", "C", "C", "C", "C", "C", "C", "C", "C", "C", "C", "C", "C", "C", "C", "C", "C", "C", "C", "C", "C", "C", "C", "C", "C", "C", "C", "C", "C", "C", "C", "C", "C", "C", "C", "C", "C", "C", "C", "C", "C", "C", "C", "C", "C", "C", "C", "C", "C", "C", "C", "C", "C", "C", "C", "C", "C", "C", "C", "C", "C", "C", "C", "C", "C", "C", "C", "C", "C", "C", "C", "C", "C", "C", "C", "C", "O", "O", "O", "O", "V", "V", "C", "C", "V", "V", "V", "V", "C", "C", "V", "V", "V", "V", "C", "C", "V", "V", "V", "V", "C", "C", "V", "V", "V", "V", "C"], "cartesian_positions_angstrom": [[-0.548, 1.733, -16.042], [-2.174, 2.886, -15.973], [-3.949, 0.587, -15.96], [-4.736, 2.88, -14.677], [-1.42, 0.609, -14.672], [-3.072, 1.763, -14.592], [-2.35, 2.919, -13.162], [-3.903, 0.625, -13.136], [-3.772, 2.165, -11.956], [-2.524, 4.373, -11.946], [-1.249, 2.186, -11.934], [-0.029, -0.007, -11.922], [-1.26, 2.185, -10.555], [-5.041, 4.364, -10.548], [-3.769, 2.173, -10.552], [-2.527, 4.358, -10.538], [-5.032, 2.907, -10.033], [-1.265, 0.728, -10.028], [-2.52, 2.906, -10.024], [-3.779, 0.723, -10.021], [-1.264, 0.727, -8.483], [-5.036, 2.901, -8.487], [-2.519, 2.902, -8.483], [-3.777, 0.726, -8.48], [-1.261, 3.632, -7.969], [-3.778, 3.63, -7.971], [-2.521, 1.452, -7.96], [-0.001, 1.45, -7.965], [-3.778, 3.631, -6.429], [-1.258, 3.632, -6.425], [-5.037, 1.449, -6.422], [-2.516, 1.453, -6.421], [0.001, 4.355, -5.908], [-2.519, -0.003, -5.914], [-3.777, 2.179, -5.913], [-1.258, 2.18, -5.908], [0.001, 4.361, -4.368], [-2.516, 0.002, -4.372], [-3.773, 2.18, -4.371], [-1.259, 2.178, -4.367], [-3.776, 0.729, -3.854], [0.002, 2.904, -3.856], [-1.258, 0.726, -3.854], [-2.517, 2.908, -3.854], [-3.777, 0.727, -2.313], [0.0, 2.907, -2.313], [-1.259, 0.727, -2.313], [-2.518, 2.907, -2.313], [-2.518, 1.454, -1.799], [-3.777, 3.634, -1.799], [0.0, 1.454, -1.799], [-1.259, 3.634, -1.799], [-2.518, 1.454, -0.257], [-3.777, 3.634, -0.257], [0.0, 1.454, -0.257], [-1.259, 3.634, -0.257], [-1.259, 2.18, 0.257], [-2.518, 4.361, 0.257], [-3.777, 2.18, 0.257], [0.0, 4.361, 0.257], [-1.259, 2.18, 1.799], [-2.518, 4.361, 1.799], [-3.777, 2.18, 1.799], [0.0, 4.361, 1.799], [0.0, 2.907, 2.313], [-1.259, 0.727, 2.313], [-2.518, 2.907, 2.313], [-3.777, 0.727, 2.313], [-0.004, 2.904, 3.857], [-1.264, 0.723, 3.854], [-2.522, 2.912, 3.856], [-3.782, 0.735, 3.854], [-5.044, 1.449, 4.369], [-2.52, 1.457, 4.367], [-1.261, 3.633, 4.376], [-3.783, 3.641, 4.361], [-0.007, 1.45, 5.907], [-2.522, 1.453, 5.909], [-1.266, 3.633, 5.92], [-3.779, 3.632, 5.903], [-1.261, 2.174, 6.428], [-3.786, 2.179, 6.416], [-2.527, 0.005, 6.43], [0.001, -0.004, 6.422], [-1.256, 2.176, 7.968], [-3.781, 2.184, 7.956], [-2.517, 0.008, 7.974], [-5.032, 4.362, 7.972], [-2.52, 2.913, 8.463], [-0.004, 2.905, 8.482], [-1.251, 0.719, 8.496], [-3.775, 0.739, 8.509], [-2.549, 2.887, 9.811], [-0.015, 2.905, 9.885], [-1.275, 0.722, 9.904], [-3.786, 0.744, 9.894], [-1.418, 3.547, 11.061], [-4.919, 1.457, 11.113], [-2.868, 3.034, 12.228], [-0.86, 0.361, 12.65], [-2.588, 1.28, 12.91], [-4.449, 3.439, 13.068], [-1.842, 3.505, 14.137], [-0.162, 1.385, 14.222], [-3.524, 0.274, 14.352], [-1.015, 2.488, 15.714], [-4.398, 3.601, 15.816], [-2.646, 1.352, 15.778], [-1.886, 3.615, 17.115], [-0.144, 1.342, 17.133], [-3.524, 2.468, 17.194], [-1.015, 0.291, 18.631], [-2.659, 1.426, 18.69], [-4.405, 3.518, 18.688], [-1.885, 3.514, 20.024], [-0.142, 1.429, 20.025], [-3.532, 0.29, 20.084], [-1.012, 2.473, 21.533], [-4.407, 3.609, 21.593], [-2.655, 1.34, 21.582], [-1.888, 3.602, 22.929], [-0.139, 1.333, 22.922], [-3.535, 2.47, 22.983]]}}], "run_times": ["structure search with the learned potential PET-MAD, 2 runs (123 to 154 atoms): 1,134 to 1,471 s each on 16 vCPUs (AMD EPYC).", "r²SCAN relaxation in our DFT code, 2 runs (123 to 154 atoms): 328 to 547 s each on 16 vCPUs (AMD EPYC, Intel Xeon).", "r²SCAN single point in our DFT code, 2 runs (123 to 154 atoms): 599 to 651 s each on 16 vCPUs (Intel Xeon)."]}